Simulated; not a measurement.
{"formula": "Ba8NiPdAu2", "space_group": "P2/m", "property": "Mössbauer parameters", "of": {"nucleus": "197Au"}, "method": {"name": "r²SCAN", "program": "dft", "known_error": "Those of linear gold(I) were 11 to 38% too small, and those of square-planar gold(III) up to 1.9 mm/s off, most of all where the measured one is near zero."}, "notes": ["Spin–orbit coupling is left out, which can move the gradients at and beside Au. In our tests it moved some heavy elements' by next to nothing, and Bi's in Bi₂Se₃ by over half.", "The line was fitted to shifts from −1.47 to +2.45 mm/s, so one outside that range may be further off."], "values": {"sites": {"Au": {"isomer_shift_mm_per_s": null, "quadrupole_splitting_mm_per_s": 0.9, "Vzz_1e21_V_per_m2": 8.15, "asymmetry": 0.53, "Vzz_axis": "along b"}}}, "structure": {"cell": {"a": 7.611, "b": 9.502, "c": 7.669, "beta": 90.23}, "sites": [["Ba", "2m", 0.2818, 0, 0.2973], ["Ba", "2n", 0.2866, 0.5, 0.3021], ["Ba", "4o", 0.2007, 0.245, 0.8137], ["Ni", "1a", 0, 0, 0], ["Pd", "1b", 0, 0.5, 0], ["Au", "2l", 0.5, 0.2481, 0.5]], "relaxed_in": "r²SCAN", "starting_structure": "a calculated one from the Alexandria database"}, "ground_state": {"method": "r²SCAN", "program": "dft", "energy_above_hull_meV_per_atom": 27, "magnetic_order": "none"}, "notes_on_the_results": {"notes": ["The parameters are for atoms at rest. Velocities are for the γ ray of 77.3 keV. The splitting has the sign of eQVzz, for the ground level's tabulated quadrupole moment Q of +547 mb (Stone, IAEA, INDC(NDS)-0833, 2021).", "At Au the isomer shift comes out as +8.66 mm/s.", "By Löwdin's projections in the DFT code, Au's d orbitals hold 9.70 electrons, and dxy + dx²−y² − (dxz + dyz)/2 − dz² is 0.00, with z along the axis of Vzz. These counts move charge from anions to cations, so they compare only between sites with like neighbours, and to about 0.03 electron. A positive imbalance makes Vzz more positive, but uneven p orbitals, which aren't counted, often outweigh it.", "The isomer shift is against a source in Pt, from the density at the nucleus by a straight line that is fitted to the measured shifts of 12 sites. It misses those by nearly a fifth of their range, so the shift isn't given as a value."]}, "run_times": {"this_property": ["r²SCAN single point with electric field gradients (12 atoms, 360 k-points): 59 s on 16 vCPUs (Intel Xeon).", "r²SCAN single point with electric field gradients on a coarser k-mesh as a check (12 atoms, 160 k-points): 77 s on 4 vCPUs (Intel Xeon).", "r²SCAN single point (12 atoms, 160 k-points): 31 s on 16 vCPUs (AMD EPYC).", "Together these used 29 vCPU-minutes."]}}